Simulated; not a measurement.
{"formula": "Y2CTe", "space_group": "R3m", "property": "band gap", "method": {"name": "HSE06, without phonons or spin–orbit coupling, but for the values that name the coupling", "program": "dft", "known_error": "In our tests on 27 semiconductors to which it gave under 1 eV, HSE06 missed the measured gap by 0.2 eV on average."}, "notes": ["The change that spin–orbit coupling makes to the gap is from HSE06 made self-consistent with it.", "In our tests on 16 gaps under 4 eV, HSE06 with the coupling was 0.2 eV narrower than measured on average, and it can be 1 eV narrower in an ionic crystal.", "Coordinates of k are in the reciprocal axes of the conventional cell."], "caution": "Some of these results are doubtful; see the notes after them.", "structure": {"cell": {"a": 3.83, "c": 21.195}, "sites": [["Y", "3a", 0, 0, 0], ["Y", "3a", 0, 0, 0.2087], ["C", "3a", 0, 0, 0.6028], ["Te", "3a", 0, 0, 0.7711]], "relaxed_in": "r²SCAN", "starting_structure": "a calculated one from the Alexandria database"}, "values": {"band_gap_eV": 0.16, "gap_type": "indirect", "valence_top_at": "zone-boundary point k = (0, 0, 1.5)", "conduction_bottom_at": "zone-boundary point k = (0, 0.5, 1)", "least_direct_gap_eV": 0.93, "least_direct_gap_at": "zone-boundary point k = (0, 0.5, 1)", "band_gap_with_spin_orbit_eV": 0.0}, "ground_state": {"method": "r²SCAN", "program": "dft", "energy_above_hull_meV_per_atom": 53, "band_gap_eV": 0.0, "band_gap_with_spin_orbit_eV": 0.0, "magnetic_order": "none"}, "notes_on_the_results": {"notes": ["With the coupling, any gap is under 0.05 eV.", "The remaining notes are on the crystal's structure and ground state.", "The crystal lies 53 meV per atom above another structure of this formula, one from OQMD in space group P6_3/mmc.", "The ground state's bands, in r²SCAN, touch or overlap only slightly, and that functional can close a real gap.", "Spin–orbit coupling takes the ground state's density of states at the Fermi level from 0.04 to 0.07 per eV per atom."]}, "run_times": {"this_property": ["HSE06 single point with band energies, 2 runs (4 atoms, 196 k-points): 10 s (bands at 2 k-points) and 24 s (bands at 5 k-points) on 16 vCPUs.", "HSE06+SOC single point with band energies (4 atoms, 196 k-points, bands at 1 k-point): 60 s on 16 vCPUs (Intel Xeon).", "Together these used 25 vCPU-minutes."]}}